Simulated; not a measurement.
{"material": "amorphous SiO₂/largely crystalline HfO₂ with an oxide layer of 50% W and 50% Zr", "family": "dipole layers between amorphous silica and largely crystalline hafnia", "design": {"dopant": "W", "codopant": "Zr", "share": 50}, "added_cations_1e14_per_cm2": {"W": 3.63, "Zr": 3.63}, "method": "Learned potentials made this structure. NEP89 quenched the two films, and PET-MAD relaxed them, and then, with every mass set to 25 u, melted the middle of the stack at 5000 K, held it at 3200 K for 4.5 ps, cooled it to 1400 K in 9 ps and then to 100 K, and relaxed it. r²SCAN at 500 eV (PAW, Γ point, dipole correction) then relaxed it for up to 12 steps, towards 0.12 eV/Å. Atoms tagged 0 stayed where the potentials put them, and those tagged 2 moved as one body. The undoped stacks' and crystalline oxides' values were calculated beforehand in the DFT code, with the same PAW files. A threshold shift is the vacuum step of a blank, which is the same stack with a layer of HfO₂, less this stack's.", "check_against_measurements": "This method missed its check: for six elements, differences between mean shifts were 0.32 V off, where 0.25 was allowed and predicting no change gives 0.44. That supports a large change's direction, and not its size. The other quantities are unchecked. No measured shift was compared for W. No measured shift was compared for Zr.", "limits": "There is no silicon channel, gate metal or fixed charge, and the layer was put at the interface by hand. The potentials have no explicit long-range electrostatics. PET-MAD's energies favour large dipoles more than r²SCAN's do, so it probably exaggerates differences between layers. The slab's free faces can set its gap. The melt's height is fixed by an assumed volume for each oxide, which the added thickness mostly repeats.", "note": "This is one small glass. Its step scatters from glass to glass by 0.6 to 1.2 V, depending on the layer, so only the mean of many is a prediction. A state's shares are as the DFT code divides it among the atoms, and another division would give other shares.", "zero_of_the_shifts": "The blank only adds HfO₂ to HfO₂, which should shift nothing, yet its vacuum step lies 0.26 ± 0.05 V from that of the stack with no layer, for an unknown cause. So the zero of these shifts is unsure by about that much, and those from the blank were mostly more negative than the measured ones. This layer's mean shift is negative from the blank and positive from the stack with no layer, so the calculation doesn't show which way it moves a threshold.", "threshold_shift_of_all_cells_V": {"mean": -0.053, "standard_error": 0.065, "cells": 128, "mean_from_the_stack_with_no_layer": 0.211}, "r2SCAN": {"vacuum_step_hafnia_less_silica_eV": -2.0, "slab_gap_eV": 2.84, "highest_filled_state_shares": {"Si": 0.02, "O": 0.93, "Hf": 0.04, "W": 0.0, "Zr": 0.02}, "lowest_empty_state_shares": {"Si": 0.01, "O": 0.36, "Hf": 0.03, "W": 0.56, "Zr": 0.03}, "threshold_shift_V": 0.394, "largest_force_left_eV_per_angstrom": 0.186, "dopants": {"W": {"effective_coordination_number": 4.72, "oxygen_bond_angstrom": 1.859, "share_of_its_oxygens_on_Si": 0.14, "share_of_its_oxygens_on_Hf": 0.52}, "Zr": {"effective_coordination_number": 5.39, "oxygen_bond_angstrom": 2.094, "share_of_its_oxygens_on_Si": 0.25, "share_of_its_oxygens_on_Hf": 0.4}}, "Si_O_Si_bridges": 44, "oxygens_on_one_Si": 8, "O_O_bonds": 0}, "structure_from_the_learned_potentials": {"cell_angstrom": [10.5, 10.5, 30.0], "elements": "Si Si O O Si O O Si O Si Si Si O O O O Si Si O O O O Si O O O O O Si O Si O O O O O Si O Si O Si O O O O O O O O O Si O Si Si Si Si O Si O O O O O Si Si O O O O O O Si O Hf O Hf O O O O O O O O O Hf O Hf Hf O O O O O O Hf Hf O Hf Hf O O O O O O Hf Hf O Hf Hf Hf O O Hf O Hf O O Hf O Hf O O Hf Hf O Hf O O O O O O Hf O O O O Hf O Hf O O O O O O O W O O O O O O Zr O O O Zr Zr O Zr O O O W W O O W", "tags": "0110000100011010001011010101101001010110101110000001011100011110110101012221211111212112122112121111211222211121222122222222121122211122112211111111111111111111111111111111", "positions_angstrom": [[4.136, 7.156, 6.356], [7.848, 1.148, 12.826], [7.669, 5.244, 10.715], [8.192, 3.64, 8.674], [0.783, 10.255, 6.008], [3.46, 0.611, 9.04], [5.888, 6.121, 8.574], [4.498, 6.134, 11.679], [10.328, 5.417, 7.953], [1.398, 2.364, 6.501], [1.23, 7.497, 5.927], [2.292, 7.255, 13.649], [8.682, 1.206, 11.434], [1.045, 3.868, 6.077], [1.905, 3.825, 9.272], [9.166, 0.664, 8.873], [3.33, 0.616, 7.432], [4.938, 7.411, 8.971], [7.91, 7.386, 12.715], [4.761, 0.127, 6.893], [5.004, 0.128, 14.202], [6.529, 8.4, 14.849], [5.347, 4.935, 7.552], [4.378, 0.304, 11.674], [4.253, 4.158, 8.462], [8.494, 2.034, 14.026], [7.31, 9.97, 7.109], [2.222, 9.886, 10.838], [9.75, 0.568, 10.4], [4.71, 5.647, 6.237], [8.828, 4.889, 9.654], [0.608, 2.029, 7.882], [0.932, 1.259, 5.372], [0.561, 1.565, 10.346], [3.703, 7.352, 7.915], [3.815, 4.839, 10.973], [5.804, 9.42, 7.177], [3.345, 2.346, 10.688], [7.753, 8.582, 13.808], [8.168, 1.87, 6.727], [0.604, 2.865, 9.373], [9.794, 10.191, 6.604], [8.54, 4.845, 12.976], [6.342, 1.773, 12.616], [4.576, 7.704, 18.088], [0.265, 6.257, 5.484], [1.03, 7.616, 7.556], [5.348, 8.243, 6.109], [2.071, 10.156, 7.026], [5.714, 8.797, 8.681], [7.937, 3.423, 7.101], [10.09, 3.938, 10.098], [8.584, 0.428, 7.351], [3.22, 0.671, 10.608], [3.42, 3.756, 9.839], [1.105, 8.724, 11.08], [6.418, 3.913, 6.924], [10.377, 4.962, 6.39], [2.784, 7.264, 5.499], [4.601, 7.296, 10.53], [9.119, 8.783, 14.804], [9.298, 6.537, 9.511], [5.899, 5.765, 12.398], [0.256, 6.779, 8.721], [4.901, 1.13, 12.955], [7.68, 10.054, 13.135], [2.973, 2.084, 6.803], [10.202, 9.571, 10.872], [0.846, 8.879, 5.157], [1.098, 7.472, 9.993], [8.918, 4.305, 6.146], [7.519, 5.842, 12.229], [3.435, 0.236, 24.779], [10.055, 7.234, 23.316], [5.921, 1.984, 23.016], [8.361, 5.526, 20.749], [5.919, 5.483, 23.023], [4.675, 7.669, 20.916], [9.547, 5.43, 19.017], [9.828, 7.075, 21.209], [7.111, 1.941, 19.071], [3.581, 6.768, 12.823], [0.67, 8.982, 23.024], [9.759, 3.865, 21.168], [0.668, 5.484, 23.029], [0.589, 7.263, 19.678], [9.906, 1.996, 19.311], [2.142, 1.985, 24.408], [7.36, 1.906, 17.155], [8.684, 3.733, 24.784], [8.644, 1.989, 22.82], [1.223, 1.161, 13.036], [9.756, 0.234, 21.125], [3.397, 1.991, 22.824], [7.267, 0.242, 21.046], [10.055, 3.734, 23.313], [3.259, 1.836, 20.578], [6.955, 5.902, 18.94], [0.398, 3.813, 19.367], [8.339, 1.891, 20.73], [5.92, 8.983, 23.02], [4.571, 5.496, 19.525], [7.23, 3.822, 20.774], [3.396, 8.982, 22.827], [3.433, 3.733, 24.782], [8.642, 5.483, 22.828], [2.141, 5.482, 24.412], [3.058, 9.122, 20.796], [8.478, 7.562, 17.249], [8.207, 9.076, 20.762], [2.141, 8.982, 24.411], [0.41, 0.202, 19.336], [8.684, 0.236, 24.774], [8.682, 7.234, 24.786], [7.39, 8.982, 24.408], [1.104, 3.781, 17.494], [10.058, 0.234, 23.307], [6.242, 3.732, 24.834], [3.392, 5.483, 22.826], [7.392, 1.985, 24.404], [3.432, 7.233, 24.781], [4.808, 0.234, 23.31], [6.245, 0.236, 24.834], [0.992, 3.732, 24.84], [3.025, 5.266, 20.751], [7.39, 5.482, 24.411], [7.708, 5.239, 15.363], [5.775, 3.809, 19.366], [0.995, 0.235, 24.834], [0.992, 7.236, 24.843], [6.242, 7.234, 24.836], [2.082, 7.273, 21.069], [4.389, 0.178, 21.078], [1.922, 8.798, 18.97], [4.804, 3.733, 23.308], [8.644, 8.98, 22.826], [4.458, 3.601, 21.188], [1.844, 0.215, 20.898], [0.67, 1.986, 23.02], [4.805, 7.232, 23.31], [5.456, 1.497, 16.529], [8.161, 5.2, 17.186], [6.738, 8.787, 19.15], [2.142, 1.26, 18.663], [3.832, 9.995, 16.925], [2.749, 8.181, 14.932], [3.75, 2.236, 13.451], [1.713, 5.888, 14.351], [7.212, 7.217, 21.022], [2.043, 2.091, 14.204], [10.236, 5.272, 16.012], [6.544, 3.902, 17.511], [2.396, 6.168, 16.866], [1.32, 8.058, 12.577], [1.959, 3.469, 20.642], [8.796, 3.217, 16.659], [5.66, 9.919, 15.867], [0.547, 8.256, 16.724], [9.766, 8.89, 19.369], [2.082, 0.982, 15.596], [3.449, 1.685, 17.125], [9.071, 3.916, 14.598], [7.567, 10.362, 16.573], [2.682, 8.269, 16.912], [0.761, 3.44, 14.48], [2.924, 3.44, 15.842], [4.298, 2.483, 18.873], [9.372, 8.96, 16.613], [1.544, 4.834, 15.997], [1.589, 5.559, 19.351], [9.985, 0.014, 17.409], [5.753, 7.316, 19.423]]}, "structure_after_r2SCAN": {"cell_angstrom": [10.5, 10.5, 30.0], "elements": "Si Si O O Si O O Si O Si Si Si O O O O Si Si O O O O Si O O O O O Si O Si O O O O O Si O Si O Si O O O O O O O O O Si O Si Si Si Si O Si O O O O O Si Si O O O O O O Si O Hf O Hf O O O O O O O O O Hf O Hf Hf O O O O O O Hf Hf O Hf Hf O O O O O O Hf Hf O Hf Hf Hf O O Hf O Hf O O Hf O Hf O O Hf Hf O Hf O O O O O O Hf O O O O Hf O Hf O O O O O O O W O O O O O O Zr O O O Zr Zr O Zr O O O W W O O W", "tags": "0110000100011010001011010101101001010110101110000001011100011110110101012221211111212112122112121111211222211121222122222222121122211122112211111111111111111111111111111111", "positions_angstrom": [[4.136, 7.156, 6.356], [7.849, 0.875, 12.916], [7.628, 5.22, 10.636], [8.192, 3.64, 8.674], [0.783, 10.255, 6.008], [3.46, 0.611, 9.04], [5.888, 6.121, 8.574], [4.483, 6.101, 11.66], [10.328, 5.417, 7.953], [1.398, 2.364, 6.501], [1.23, 7.497, 5.927], [2.202, 7.105, 13.515], [8.671, 1.045, 11.522], [1.045, 3.868, 6.077], [1.913, 3.759, 9.282], [9.166, 0.664, 8.873], [3.33, 0.616, 7.432], [4.938, 7.411, 8.971], [7.946, 7.115, 12.742], [4.761, 0.127, 6.893], [4.898, -0.351, 14.101], [6.487, 8.11, 14.831], [5.347, 4.935, 7.552], [4.479, 0.143, 11.528], [4.253, 4.158, 8.462], [8.427, 1.721, 14.191], [7.31, 9.97, 7.109], [2.224, 9.855, 10.83], [9.732, 0.521, 10.403], [4.71, 5.647, 6.237], [8.842, 4.883, 9.632], [0.608, 2.029, 7.882], [0.932, 1.259, 5.372], [0.512, 1.553, 10.369], [3.703, 7.352, 7.915], [3.747, 4.834, 10.965], [5.804, 9.42, 7.177], [3.377, 2.302, 10.718], [7.746, 8.287, 13.835], [8.168, 1.87, 6.727], [0.59, 2.838, 9.38], [9.794, 10.191, 6.604], [8.437, 4.485, 12.814], [6.328, 1.461, 12.774], [4.177, 7.452, 17.956], [0.265, 6.257, 5.484], [1.03, 7.616, 7.556], [5.348, 8.243, 6.109], [2.071, 10.156, 7.026], [5.714, 8.797, 8.681], [7.937, 3.423, 7.101], [10.095, 3.932, 10.094], [8.584, 0.428, 7.351], [3.251, 0.62, 10.595], [3.425, 3.718, 9.84], [1.104, 8.686, 11.021], [6.418, 3.913, 6.924], [10.377, 4.962, 6.39], [2.784, 7.264, 5.499], [4.625, 7.273, 10.532], [9.084, 8.414, 14.87], [9.315, 6.531, 9.53], [5.854, 5.622, 12.37], [0.256, 6.779, 8.721], [4.884, 0.77, 12.952], [7.739, 9.769, 13.18], [2.973, 2.084, 6.803], [10.203, 9.509, 10.783], [0.846, 8.879, 5.157], [1.142, 7.428, 9.959], [8.918, 4.305, 6.146], [7.47, 5.628, 12.193], [3.063, -0.032, 24.464], [9.683, 6.966, 23.001], [5.549, 1.716, 22.7], [8.043, 5.243, 20.446], [5.546, 5.215, 22.708], [4.321, 7.342, 20.735], [9.172, 5.125, 18.679], [9.461, 6.86, 20.828], [6.871, 1.748, 18.743], [3.606, 6.803, 12.804], [0.297, 8.714, 22.708], [9.415, 3.587, 20.83], [0.295, 5.217, 22.714], [0.231, 7.033, 19.265], [9.614, 1.702, 18.96], [1.77, 1.717, 24.092], [7.203, 1.701, 16.85], [8.311, 3.465, 24.469], [8.272, 1.721, 22.505], [1.119, 0.79, 12.88], [9.417, -0.07, 20.811], [3.025, 1.723, 22.508], [6.931, 0.016, 20.706], [9.682, 3.466, 22.998], [2.932, 1.587, 20.29], [6.566, 5.583, 18.753], [0.071, 3.552, 18.913], [8.054, 1.647, 20.405], [5.547, 8.715, 22.705], [4.198, 5.22, 19.238], [6.881, 3.548, 20.516], [3.023, 8.714, 22.512], [3.061, 3.466, 24.467], [8.269, 5.215, 22.512], [1.769, 5.215, 24.097], [2.727, 8.879, 20.504], [8.058, 7.206, 17.112], [7.835, 8.842, 20.441], [1.768, 8.714, 24.096], [0.173, -0.042, 19.056], [8.311, -0.032, 24.459], [8.31, 6.966, 24.471], [7.018, 8.714, 24.093], [1.013, 3.48, 17.183], [9.686, -0.034, 22.992], [5.87, 3.465, 24.518], [3.02, 5.215, 22.511], [7.02, 1.717, 24.089], [3.06, 6.965, 24.466], [4.435, -0.034, 22.994], [5.872, -0.032, 24.518], [0.62, 3.464, 24.524], [2.626, 5.014, 20.431], [7.018, 5.214, 24.096], [7.627, 5.059, 15.108], [5.458, 3.546, 19.084], [0.622, -0.033, 24.519], [0.62, 6.968, 24.528], [5.87, 6.966, 24.521], [1.734, 7.016, 20.694], [4.064, -0.091, 20.78], [1.574, 8.658, 18.755], [4.432, 3.466, 22.993], [8.272, 8.712, 22.51], [4.1, 3.342, 20.884], [1.519, -0.033, 20.683], [0.298, 1.718, 22.705], [4.432, 6.964, 22.995], [5.324, 1.15, 16.298], [7.75, 5.003, 16.979], [6.313, 8.513, 18.889], [1.911, 0.986, 18.437], [3.649, 9.714, 16.789], [2.403, 8.008, 14.866], [3.684, 1.825, 13.41], [1.739, 5.63, 14.07], [6.842, 6.951, 20.757], [1.92, 1.762, 14.022], [10.26, 5.02, 15.651], [6.195, 3.653, 17.187], [2.357, 5.879, 16.611], [1.249, 7.946, 12.484], [1.604, 3.209, 20.255], [8.628, 3.134, 16.598], [5.547, 9.575, 15.843], [0.194, 7.539, 17.014], [9.289, 8.709, 18.922], [1.848, 0.711, 15.456], [3.274, 1.338, 16.898], [9.031, 3.707, 14.487], [7.497, 10.078, 16.588], [2.402, 7.986, 16.813], [0.698, 3.16, 14.2], [2.858, 3.141, 15.572], [4.072, 2.159, 18.616], [9.16, 8.588, 16.688], [1.536, 4.563, 15.687], [1.194, 5.318, 19.023], [10.147, -0.389, 17.06], [5.395, 7.012, 19.255]]}, "run_times": ["melt and quench of 2 cells with the learned potential PET-MAD, 64 runs (172 atoms): 2,809 to 6,011 s each on 4 vCPUs (AMD EPYC, Intel Xeon).", "r²SCAN relaxation, 128 runs (172 atoms): 131 to 934 s each on 16 vCPUs (AMD EPYC, Intel Xeon).", "HSE06 single point, 4 runs (172 atoms): 763 to 1,164 s each on 16 vCPUs (Intel Xeon)."]}